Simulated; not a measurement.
{"formula": "Ba4RhAg", "space_group": "C2/c", "property": "electric field gradients and quadrupole couplings", "method": {"name": "r²SCAN", "program": "dft", "known_error": "In our tests on 74 crystals, 83 quadrupole couplings of various elements lay typically 10% from the measured ones, and within 25% four times in five, though small ones can be far off."}, "notes": ["The gradients are for atoms at rest. Vzz is the tensor's principal value of largest size. A coupling is the size of eQVzz/h, for the isotope's tabulated quadrupole moment Q (Stone, IAEA, INDC(NDS)-0833, 2021). A site's number counts its element's sites in the structure's order."], "caution": "Some of these results are doubtful; see the notes after them.", "values": {"sites": {"Ba1": {"Vzz_1e21_V_per_m2": -2.16, "asymmetry": 0.9, "Vzz_axis": "at 88° to its shortest bond (to Rh)", "isotope": "137Ba", "quadrupole_coupling_size_MHz": 12.3, "highest_NQR_line_MHz": 6.95}, "Ba2": {"Vzz_1e21_V_per_m2": -3.07, "asymmetry": 0.77, "Vzz_axis": "at 87° to its shortest bond (to Rh)", "isotope": "137Ba", "quadrupole_coupling_size_MHz": 17.5, "highest_NQR_line_MHz": 9.59}, "Rh": {"Vzz_1e21_V_per_m2": -9.77, "asymmetry": 0.68}, "Ag": {"Vzz_1e21_V_per_m2": -1.15, "asymmetry": 0.91}}}, "structure": {"cell": {"a": 17.157, "b": 7.906, "c": 7.97, "beta": 113.26}, "sites": [["Ba", "8f", 0.1234, 0.0448, 0.0536], ["Ba", "8f", 0.1383, 0.4562, 0.6556], ["Rh", "4c", 0.25, 0.25, 0], ["Ag", "4e", 0, 0.2619, 0.25]], "relaxed_in": "r²SCAN", "starting_structure": "a calculated one from the Alexandria database"}, "ground_state": {"method": "r²SCAN", "program": "dft", "energy_above_hull_meV_per_atom": 49, "magnetic_order": "none"}, "notes_on_the_results": {"notes": ["At Rh and Ag, a coarser mesh of k-points may change the gradient by up to a quarter, or by 0.04 × 10²¹ V/m² where it is small.", "Where the asymmetry is near 1, Vzz's sign and axis say little."]}, "run_times": {"this_property": ["r²SCAN single point with electric field gradients, 2 runs (12 atoms): 22 s (200 k-points) and 29 s (384 k-points) on 16 vCPUs (Intel Xeon)."]}}